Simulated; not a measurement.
{"formula": "ThOSe", "space_group": "P4/nmm", "property": "relaxed structure and formation energy", "method": {"name": "r²SCAN", "program": "our DFT code", "known_error": "On oxides and halides in our tests, it missed measured formation enthalpies by 0.07 eV per atom and volumes by 1% on average. Its competing phases and elements may have used any of our builds. Put on one zero, their energies agreed within 0.13 meV per atom in nine of ten, but about one magnetic run in fifty ended in another state."}, "notes": ["A learned potential took the relaxation's first steps, and DFT finished it. No distortion of lower symmetry was looked for, except any that an order of spins or orbitals brings, so the crystal may be unstable against one.", "The values with spin–orbit coupling rest on a further run, with no atom moved. All the others leave it out. In our tests on ThN and ThTe, the coupling raised the formation energy by 0.01 eV per atom in our DFT code, but by 0.06 and 0.03 in VASP.", "The hull is built from a list of measured and predicted phases of these elements, in the same method. Most of those were relaxed by a learned potential and then loosely by DFT, which in a few left the potential's cell as it was.", "In our tests the cohesive energies of Th to Cm missed by up to 1 eV per atom.", "The formation energy is relative to fcc Th, O₂ molecules and trigonal Se.", "Our list of phases has no other structure of this formula, so none was compared.", "Thorium has no stable isotope, so this crystal is radioactive.", "The gap in r²SCAN is typically 20 to 30% too narrow, by our tests.", "With spin–orbit coupling a gap in r²SCAN is usually too narrow, so it needn't be nearer the real one than the gap without."], "structure": {"origin_choice": 2, "cell": {"a": 4.038, "c": 7.071}, "sites": [["Th", "2c", 0.25, 0.25, 0.1876], ["O", "2a", 0.75, 0.25, 0], ["Se", "2c", 0.25, 0.25, 0.6384]], "relaxed_in": "r²SCAN", "before_relaxation": {"source": "a measured one from the Crystallography Open Database", "space_group": "P4/nmm", "origin_choice": 2, "cell": {"a": 4.018, "c": 7.02}, "sites": [["Th", "2c", 0.25, 0.25, 0.1896], ["O", "2a", 0.75, 0.25, 0], ["Se", "2c", 0.25, 0.25, 0.6367]]}}, "values": {"formation_energy_eV_per_atom": -3.225, "energy_above_hull_meV_per_atom": 0, "cohesive_energy_eV_per_atom": 6.99, "band_gap_eV": 1.23, "gap_is_direct": true, "least_direct_gap_eV": 1.23, "density_g_per_cm3": 9.42, "volume_Å3_per_atom": 19.22, "magnetic_order": "none", "formation_energy_with_spin_orbit_eV_per_atom": -3.223, "band_gap_with_spin_orbit_eV": 1.03, "least_direct_gap_with_spin_orbit_eV": 1.03, "dimensions_of_bonding": 3, "is_polar": false, "nearest_neighbours_Å": {"Th–O": 2.42, "Th–Se": 3.11}, "neighbours": {"Th": "4 O at 2.42 Å and 5 Se (4 at 3.11 and 1 at 3.19 Å) [1 more Se at 3.88 Å]", "O": "4 Th at 2.42 Å", "Se": "5 Th (4 at 3.11 and 1 at 3.19 Å)"}, "shortest_distances_of_other_pairs_Å": {"Th–Th": 3.9}, "lowest_mixture_of_other_formulas": [{"formula": "Th7O2Se12", "space_group": "P-6", "share_of_atoms": 0.583, "formation_energy_eV_per_atom": -2.365, "structure_is_by_analogy": true}, {"formula": "ThO2", "space_group": "Fm-3m", "share_of_atoms": 0.417, "formation_energy_eV_per_atom": -4.194, "structure_is_from": "the Materials Project"}], "energy_above_that_mixture_meV_per_atom": -98}, "measured": ["Measured at 100 K: a = 4.018 Å and c = 7.020 Å (Koscielski et al., Inorganic Chemistry, 2012; COD 4329800). The relaxed volume is 1.7% larger. In the measured cell, the relaxed fractional coordinates put every atom within 0.02 Å of its measured place.", "Measured: band gap 1.65 eV (single crystal, single-crystal optical absorption).", "Measured: density 9.49 g/cm³ (PbFCl type, X-ray density, X-ray diffraction).", "Measured: density 9.61 g/cm³ (PbFCl type, directly measured density).", "Measured: volume 18.88 Å³/atom (100 K, diffraction).", "Measured: volume 19.10 Å³/atom (diffraction)."], "notes_on_the_results": {"notes": ["Through its 4 O and 5 Se, Th shares faces with 4 Th, edges with 8 Th, and corners with 4 Th.", "The relaxed crystal is itself among the listed phases, one from the Materials Project, and the Materials Project or the COD lists a sample in its space group.", "No moments survive from a start with parallel spins.", "The band gap is direct, at Γ."]}, "run_times": {"relaxation_and_ground_state": ["Our DFT code, r²SCAN single point, 3 runs (6 atoms): from 5 s (72 k-points, spin-polarised) to 10 s (384 k-points) on 4 vCPUs (AMD EPYC), summing to 21 s.", "Our DFT code, r²SCAN relaxation (6 atoms, 72 k-points, 7 steps): 9 s on 4 vCPUs (AMD EPYC).", "Our DFT code, r²SCAN single point with band energies, 2 runs (6 atoms, 72 k-points): 7 s (bands at 3 k-points) and 9 s (bands at 63 k-points) on 4 vCPUs (AMD EPYC).", "Our DFT code, r²SCAN+SOC single point with band energies (6 atoms, 75 k-points, bands at 9 k-points): 12 s on 4 vCPUs (AMD EPYC).", "Our DFT code, r²SCAN+SOC single point with band energies (6 atoms, 75 k-points, with a search for the band edges over many further k-points): 7 s on 16 vCPUs (Intel Xeon).", "Together these used 5.7 vCPU-minutes."]}}